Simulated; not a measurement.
{"formula": "Ag2HgMnCl6", "space_group": "R3", "property": "refractive index and optical absorption", "method": {"name": "r²SCAN+U+rVV10 by independent particles, moved to HSE06's gap, without excitons, local fields, phonons or spin–orbit coupling", "program": "dft", "known_error": "We have no test on magnets, and in our tests on 54 other crystals with direct gaps over 1.2 eV, it missed the refractive index measured below the gap by 3% on average."}, "notes": ["In a magnet one shift for all transitions is crude, and those within an ion's own shell, which colour many such crystals, are missing. Local fields would lower the index and the absorption most for light polarised perpendicular to its layers. In our tests on four layered semiconductors, that index less the one within the layers was 0.2 to 0.6 too high, so a large birefringence may be half the real one, and a small one many times too small or of the wrong sign. If p, d or f levels of Hg form a band edge, spin–orbit coupling mixes them, which can brighten a weak or forbidden transition, though not one that parity forbids, and can shrink the spread between polarisations.", "The onsets share the error of HSE06's gap. We have no test on such magnets, and in our tests on 44 magnetic insulators of 3d metals HSE06 missed the measured gap by 0.7 eV on average.", "The remaining notes are on the crystal's structure and ground state.", "In our tests on five chlorides and bromides, the gap in r²SCAN with a U was up to 1.5 eV too narrow.", "r²SCAN+U+rVV10 can choose the wrong magnetic order, or give one to a crystal that really has none."], "caution": "Some of these results are doubtful; see the notes after them.", "structure": {"cell": {"a": 6.847, "c": 17.02}, "sites": [["Ag", "3a", 0, 0, 0], ["Ag", "3a", 0, 0, 0.443], ["Hg", "3a", 0, 0, 0.1859], ["Mn", "3a", 0, 0, 0.7516], ["Cl", "9b", 0.0348, 0.6975, 0.3493], ["Cl", "9b", 0.043, 0.3707, 0.52]], "relaxed_in": "r²SCAN+U+rVV10 (U = 1.7 eV on Mn)", "starting_structure": "a calculated one from the Alexandria database"}, "values": {"refractive_index_at_long_wavelengths": 2.0, "electronic_permittivity": 3.98, "refractive_index_at_589_nm": 2.07, "refractive_index_at_589_nm_by_polarisation": {"across c": 2.13, "along c": 1.95}, "birefringence_at_long_wavelengths": 0.144, "birefringence_at_589_nm": 0.178, "abbe_number": null, "onset_of_direct_absorption_at_1_per_μm_eV": 2.83, "onset_above_band_gap_eV": 0.32, "onset_of_direct_absorption_at_10_per_μm_eV": 3.4, "direct_absorption_at_589_nm_per_μm": 0, "efficiency_of_an_ideal_solar_cell_0.5_μm_thick_by_direct_absorption_percent": 6.9}, "ground_state": {"method": "r²SCAN+U+rVV10", "program": "dft", "energy_above_hull_meV_per_atom": 43, "magnetic_order": "antiferromagnetic"}, "notes_on_the_results": {"notes": ["Every transition is moved up by 1.03 eV, which makes the least direct gap 2.54 eV, as in HSE06. The band gap in HSE06 is 2.51 eV, and without phonons nothing is absorbed between the two.", "The transition across r²SCAN+U+rVV10's least direct gap is forbidden or nearly so: its Kane energy 2|p|²/m is under 0.01 eV. The first transition at that point whose mean Kane energy is 1 eV or more lies 1.43 eV higher.", "Some polarisation reaches 1 per μm at 2.78 eV, and at 3.06 eV all of them do, a spread of 0.28 eV. By axis, it is first reached at 2.78 eV across c and 3.06 eV along c.", "Up to 10 eV, the mean ε₂, smoothed by 0.1 eV, has peaks of 1.2 at 3.4 eV, 1.3 at 4.1 eV, 1.9 at 4.7 eV and 2.5 at 6.0 eV.", "The mean index rises by 0.0804 from 656 to 486 nm, for an Abbe number of 13.3, which doesn't count, since the crystal absorbs at or near those wavelengths.", "Sunlight (AM1.5G) offers 6.1 mA/cm² above the band gap of 2.51 eV, of which a film 500 nm thick on a mirror, with no reflection at its front, absorbs 3.4. With only the radiative loss of a perfect absorber with that gap, a film's efficiency would be 6.9%.", "The order of its spins splits polarisations that the given structure makes alike, so the spread of the onsets is unsure, and the birefringence may owe something to that order."]}, "run_times": {"this_property": ["HSE06 single point with band energies (20 atoms, 18 k-points, bands at 7 k-points, spin-polarised): 4.8 min on 16 vCPUs (Intel Xeon).", "r²SCAN+U+rVV10 single point with independent-particle optics (20 atoms, 108 k-points, 211 bands, k·p interpolation between the k-points, spin-polarised): 4.5 min on 16 vCPUs (Intel Xeon).", "r²SCAN+U+rVV10 single point with independent-particle optics (20 atoms, 108 k-points, 1 k-point for the optics, 44 empty bands, spin-polarised): 2.1 min on 16 vCPUs (Intel Xeon).", "Together these used 3.0 vCPU-hours."]}}